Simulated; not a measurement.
{"material": "amorphous Si₅₀B₄₀P₁₀ oxide", "nominal_atomic_percent": {"B": 14.04, "O": 64.91, "P": 3.51, "Si": 17.54}, "how_its_cells_were_made": "The learned potential PET-MAD-S 1.6 cooled 6 melts of about 101 atoms (starting temperature 4000 to 4500 K) at 110 to 120 K/ps, with its pressure corrected to DFT's, to 45% of their starting temperature, and then to 300 K in a few ps. VASP, in r²SCAN+rVV10 without spin, then relaxed each glass's atoms and volume at 0 K. Springs kept the hot anions from pairing. So fast a quench leaves more disorder than a real glass has, and the composition may really crystallise or unmix.", "caution": "Some of these results are doubtful; see the notes after them.", "cell": "Number 2 of 6. One cell's values scatter about the glass's.", "atoms_in_the_cell": {"B": 15, "O": 66, "P": 3, "Si": 18}, "structure": {"method": "A learned potential's quench, last relaxed in r²SCAN+rVV10 by our DFT code.", "cubic_cell_side_angstrom": 11.231, "positions_angstrom": {"B": [[6.93, 2.81, 6.74], [6.46, 6.23, 9.31], [7.16, 6.92, 7.14], [7.39, 0.02, 10.18], [2.02, 7.66, 10.1], [0.94, 2.1, 3.86], [10.84, 7.87, 3.59], [6.0, 1.4, 8.42], [0.47, 2.28, 10.48], [3.83, 3.71, 0.82], [0.09, 2.79, 1.63], [8.5, 10.7, 3.18], [3.44, 7.28, 0.85], [8.92, 2.37, 1.14], [3.55, 1.13, 0.74]], "O": [[10.29, 8.27, 2.38], [4.03, 5.22, 6.75], [10.42, 9.96, 0.17], [0.55, 3.04, 0.38], [4.46, 9.54, 11.11], [7.51, 4.03, 6.39], [2.26, 1.15, 7.6], [10.06, 7.54, 4.64], [7.58, 5.36, 4.28], [7.01, 10.52, 0.05], [9.71, 9.18, 6.7], [0.97, 2.74, 2.66], [8.69, 0.02, 9.77], [4.92, 0.71, 0.83], [6.63, 5.31, 1.85], [4.97, 5.28, 3.89], [1.0, 9.96, 2.16], [9.97, 2.62, 1.89], [1.96, 9.02, 10.3], [2.99, 0.96, 2.21], [7.93, 2.11, 0.49], [6.68, 1.87, 5.75], [10.94, 1.15, 10.51], [11.08, 2.17, 7.21], [2.83, 8.0, 1.84], [5.88, 6.8, 6.62], [4.39, 0.5, 4.25], [2.78, 6.9, 10.94], [8.38, 3.05, 4.24], [7.82, 0.61, 3.57], [5.21, 5.86, 8.82], [3.63, 10.49, 6.34], [2.16, 1.65, 4.41], [3.52, 10.46, 8.88], [3.72, 7.59, 7.72], [0.98, 7.88, 3.74], [6.4, 0.56, 9.4], [6.7, 6.09, 10.62], [10.91, 10.4, 8.77], [2.69, 0.28, 11.17], [10.57, 6.85, 7.3], [9.75, 4.81, 5.47], [5.53, 9.48, 4.75], [1.66, 6.25, 6.5], [1.13, 2.76, 9.39], [11.06, 1.88, 4.55], [3.29, 4.43, 1.94], [4.24, 2.79, 3.61], [9.08, 1.04, 5.88], [3.4, 2.51, 0.44], [7.94, 9.5, 3.46], [7.4, 6.75, 8.47], [2.96, 9.56, 3.95], [4.72, 6.85, 1.05], [4.85, 1.19, 7.73], [4.83, 4.35, 0.13], [2.58, 4.62, 4.61], [6.72, 2.53, 8.04], [8.11, 7.21, 6.25], [1.06, 8.79, 7.17], [9.71, 10.83, 2.55], [1.97, 3.67, 7.03], [6.38, 7.45, 3.39], [5.68, 9.72, 2.16], [0.18, 11.03, 6.19], [1.3, 7.01, 9.13]], "P": [[3.45, 1.47, 3.54], [8.41, 4.36, 5.12], [4.61, 6.46, 7.49]], "Si": [[3.13, 10.16, 10.4], [3.57, 0.21, 7.65], [5.68, 5.64, 0.57], [3.72, 4.36, 3.48], [1.33, 2.44, 7.83], [10.23, 10.97, 10.12], [11.08, 9.86, 7.26], [9.66, 7.63, 6.21], [10.68, 1.22, 5.98], [0.91, 7.22, 7.57], [4.1, 10.21, 4.86], [10.66, 9.74, 1.75], [5.52, 10.46, 0.72], [2.49, 4.94, 6.21], [6.38, 5.87, 3.34], [7.98, 1.58, 4.82], [1.97, 8.85, 2.89], [6.38, 9.04, 3.43]]}}, "density": {"method": "The volume that VASP's r²SCAN+rVV10 gave after the learned potential's quench.", "known_error": "It was 4% from the measured density (root mean square) in 45 oxide glasses and dense films.", "g_per_cm3": 2.13}, "thermal_conductivity": {"method": "Calculated by the harmonic theory of Allen and Feldman, in r²SCAN+rVV10 without spin, by our plane-wave PAW DFT code. That relaxed the cell's atoms again at its volume, to 0.003 eV/Å, and found its force constants by perturbation theory, at 500 eV and Γ. They were interpolated to 4×4×4 wavevectors, with the long-ranged forces of the Born charges. A mode's diffusivity sums its couplings to the others by the heat flux, and we gave that sum's delta function a Gaussian's standard deviation of 1.7 meV, which is four spacings of the lower half of the modes. The modes have Bose–Einstein statistics, and the structure is frozen at every temperature. Anharmonicity, the long free paths of sound waves, any electrons' heat and a film's interfaces are left out.", "known_error": "It usually reads low, and it failed its check on films. For about 55 bulk oxide glasses at room temperature, it gave a median 0.8 of the measured value, and 0.65 to 1.1 for eight in ten. About a quarter of those were measured as diffusivities, which we multiplied by our own heat capacities. For 19 oxide and nitride films the median was 0.8 too, but that range was 0.5 to 1.6, and it predicted the changes between one laboratory's films no better than assuming none. In–Zn and In–Ga–Zn oxides read 0.45 to 0.75, and no oxide of Hf or Zr could be checked. Other temperatures are nearly unchecked, and the cold values can be much lower still, as Si₃N₄'s was at 100 K.", "at_300_k_w_per_m_k": 0.755, "along_x_y_and_z_at_300_k_w_per_m_k": [0.707, 0.692, 0.865], "by_temperature_w_per_m_k": {"100 K": 0.385, "150 K": 0.52, "200 K": 0.62, "250 K": 0.695, "300 K": 0.755, "400 K": 0.842, "500 K": 0.9, "600 K": 0.94}}, "dielectric_response": {"method": "Perturbation theory in r²SCAN+rVV10 by our DFT code, on a shifted 2×2×2 mesh, with the ions' part from the harmonic modes at Γ. One soft mode can dominate that part in a cell.", "known_error": "These weren't themselves checked against measurements. In 356 oxide cells both constants were a median 2% above those of a method in VASP, whose static constant erred by about 25% against measured oxides. That one was 1.6 to 1.8 times too high for five of nine films with much La or Zr, and only 0.4 to 0.6 of the four highest measured constants, those of Nb₂O₅, SrTa₂O₆, LaLuO₃ and a bismuth borate.", "electronic_dielectric_constant": 2.17, "static_dielectric_constant": 3.83, "mean_born_charges_e": {"B": 2.23, "O": -1.56, "P": 3.35, "Si": 3.29}}, "notes_on_the_results": {"caution": ["In this cell, as last relaxed in r²SCAN+rVV10 by our DFT code, boron has only two neighbours within 2 Å at 1 of 15 sites. The learned potential's fast quench often leaves such atoms, which a real glass needn't have. In r²SCAN+rVV10, cells with them typically have a harmonic mode at 1,800 to 2,100 cm⁻¹, which cells without them lack."]}, "run_times": ["r²SCAN+rVV10 relaxation, perturbation theory with a field and Allen–Feldman sums in our DFT code (102 atoms): 452 s on 16 vCPUs (AMD EPYC)."]}